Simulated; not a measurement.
{"material": "amorphous Zr₀.₈Y₀.₂O₁.₉ on 4H-SiC", "family": "amorphous insulators on GaN and silicon carbide", "design": {"channel": "4H-SiC", "host": "Zr", "guest": "Y", "share": 0.2, "nitrogen": 0}, "what": "one periodic stack of amorphous Zr₀.₈Y₀.₂O₁.₉ and 4H-SiC(0001), with two interfaces", "formula": "Y6Zr24C120H24O69Si120", "method": "Quenched from the melt with the learned potential PET-MAD, and partly relaxed in r²SCAN with the channel's inner planes held. The barriers use this stack's line-up, HSE06 edges for the channel, and dielectric-dependent PBE0 edges for the vibrating glass. The channel is two mirrored halves, whose backs are capped with hydrogen and face each other across a gap.", "check_against_measurements": {"summary": "Barriers for holes were compared with 18 photoemission values from three groups, mostly of simple oxides on GaN. A change of insulator within one group's values was 0.63 eV off, against 1.03 eV for predicting no change, but among the metal oxides alone it was hardly better than predicting no change. Barriers for electrons failed the same check (1.6 eV off, no better than no change), and oxynitrides, the interface's own dipole and the other properties are unchecked.", "properties": {"barrier for holes": {"bar": "missed, with an error in a change of 0.63 eV, where 0.5 was allowed and predicting no change gives 1.03", "least_change_taken_as_resolved": "0.65 eV"}}, "failed": {"barrier for electrons": "an error in a change of 1.63 eV, against a bar of 0.50 and 1.60 for predicting no change"}}, "known_limit": "Against 12 measured cases on GaN and SiC, ten of this method's conduction edges were within about 0.8 eV, as often high as low. MgO's was about 3 eV too low, and that of an oxide of Al and Ti 1.5 eV too high. So a change in the barrier for electrons between insulators was no better than predicting none.", "caveats": ["By our own rule, a cell is partly crystallised if its cations' strongest Bragg peak is over half a perfect crystal's. Glassy ones have 0.15 to 0.4 of it, and some lie between.", "The hybrid's gaps of these glasses can miss those of real films by about 2 eV either way. Silica's is 9.9 eV against a measured 8.9 (Afanas'ev and Stesmans, 2000), and MgO's barriers on GaN are 2.3 eV for holes and 0.1 for electrons, against a measured 1.2 and 2.8 (Supardan and colleagues, 2019)."], "quench_ps": 13.8, "partly_crystallised": false, "strongest_bragg_peak_of_the_cations": 0.272, "barriers_ev": {"electrons": 0.777, "holes": 1.679}, "r2scan_gap_at_one_k_point_ev": 1.82, "largest_force_left_ev_angstrom": 0.099, "structure_from_learned_potential": {"lattice_angstrom": [[9.228, 5.328, 0.0], [-9.228, 5.328, 0.0], [0.0, 0.0, 43.184]], "sites_fractional": [["Si", 0.0005, 0.5038, 0.6345], ["Si", 0.1694, 0.8347, 0.6351], ["Si", 0.0004, 0.0043, 0.6346], ["Si", 0.1678, 0.3369, 0.6366], ["Si", 0.3316, 0.6657, 0.6364], ["Si", 0.333, 0.1657, 0.6345], ["Si", 0.5002, 0.4999, 0.6357], ["Si", 0.6645, 0.835, 0.6331], ["Si", 0.5026, 0.0064, 0.6345], ["Si", 0.6727, 0.3434, 0.6335], ["Si", 0.8341, 0.6741, 0.6334], ["Si", 0.8316, 0.1689, 0.6346], ["C", 0.1675, 0.6674, 0.6204], ["C", 0.3345, 0.0013, 0.6198], ["C", 0.1679, 0.171, 0.6207], ["C", 0.3331, 0.5008, 0.6209], ["C", 0.497, 0.8353, 0.6208], ["C", 0.5007, 0.334, 0.6206], ["C", 0.665, 0.6681, 0.6196], ["C", 0.8329, 0.0028, 0.6198], ["C", 0.6684, 0.1722, 0.6199], ["C", 0.8373, 0.5075, 0.6192], ["C", 0.0036, 0.8388, 0.6204], ["C", 0.0005, 0.3354, 0.6214], ["Si", 0.1669, 0.6667, 0.5766], ["Si", 0.3335, 0.0001, 0.5763], ["Si", 0.167, 0.1678, 0.5767], ["Si", 0.333, 0.4999, 0.5769], ["Si", 0.4987, 0.8332, 0.5766], ["Si", 0.4999, 0.3333, 0.5766], ["Si", 0.666, 0.6666, 0.5762], ["Si", 0.8334, 0.0006, 0.5762], ["Si", 0.6668, 0.1674, 0.5762], ["Si", 0.8342, 0.5014, 0.5759], ["Si", 0.0009, 0.8345, 0.5765], ["Si", 0.0004, 0.3337, 0.5768], ["C", 0.1667, 0.5, 0.5618], ["C", 0.3333, 0.8333, 0.5618], ["C", 0.1667, 1.0, 0.5618], ["C", 0.3333, 0.3333, 0.5618], ["C", 0.5, 0.6667, 0.5618], ["C", 0.5, 0.1667, 0.5618], ["C", 0.6667, 0.5, 0.5618], ["C", 0.8333, 0.8333, 0.5618], ["C", 0.6667, 1.0, 0.5618], ["C", 0.8333, 0.3333, 0.5618], ["C", 0.0, 0.6667, 0.5618], ["C", 0.0, 0.1667, 0.5618], ["Si", 0.1667, 0.5, 0.518], ["Si", 0.3333, 0.8333, 0.518], ["Si", 0.1667, 1.0, 0.518], ["Si", 0.3333, 0.3333, 0.518], ["Si", 0.5, 0.6667, 0.518], ["Si", 0.5, 0.1667, 0.518], ["Si", 0.6667, 0.5, 0.518], ["Si", 0.8333, 0.8333, 0.518], ["Si", 0.6667, 1.0, 0.518], ["Si", 0.8333, 0.3333, 0.518], ["Si", 0.0, 0.6667, 0.518], ["Si", 0.0, 0.1667, 0.518], ["C", 0.1667, 0.6667, 0.5034], ["C", 0.3333, 0.0, 0.5034], ["C", 0.1667, 0.1667, 0.5034], ["C", 0.3333, 0.5, 0.5034], ["C", 0.5, 0.8333, 0.5034], ["C", 0.5, 0.3333, 0.5034], ["C", 0.6667, 0.6667, 0.5034], ["C", 0.8333, 0.0, 0.5034], ["C", 0.6667, 0.1667, 0.5034], ["C", 0.8333, 0.5, 0.5034], ["C", 0.0, 0.8333, 0.5034], ["C", 0.0, 0.3333, 0.5034], ["Si", 0.1667, 0.6667, 0.4597], ["Si", 0.3333, 0.0, 0.4597], ["Si", 0.1667, 0.1667, 0.4597], ["Si", 0.3333, 0.5, 0.4597], ["Si", 0.5, 0.8333, 0.4597], ["Si", 0.5, 0.3333, 0.4597], ["Si", 0.6667, 0.6667, 0.4597], ["Si", 0.8333, 0.0, 0.4597], ["Si", 0.6667, 0.1667, 0.4597], ["Si", 0.8333, 0.5, 0.4597], ["Si", 0.0, 0.8333, 0.4597], ["Si", 0.0, 0.3333, 0.4597], ["C", 1.0, 0.5, 0.4452], ["C", 0.1667, 0.8333, 0.4452], ["C", 0.0, 0.0, 0.4452], ["C", 0.1667, 0.3333, 0.4452], ["C", 0.3333, 0.6667, 0.4452], ["C", 0.3333, 0.1667, 0.4452], ["C", 0.5, 0.5, 0.4452], ["C", 0.6667, 0.8333, 0.4452], ["C", 0.5, 1.0, 0.4452], ["C", 0.6667, 0.3333, 0.4452], ["C", 0.8333, 0.6667, 0.4452], ["C", 0.8333, 0.1667, 0.4452], ["Si", 1.0, 0.5, 0.4014], ["Si", 0.1667, 0.8333, 0.4014], ["Si", 0.0, 0.0, 0.4014], ["Si", 0.1667, 0.3333, 0.4014], ["Si", 0.3333, 0.6667, 0.4014], ["Si", 0.3333, 0.1667, 0.4014], ["Si", 0.5, 0.5, 0.4014], ["Si", 0.6667, 0.8333, 0.4014], ["Si", 0.5, 1.0, 0.4014], ["Si", 0.6667, 0.3333, 0.4014], ["Si", 0.8333, 0.6667, 0.4014], ["Si", 0.8333, 0.1667, 0.4014], ["C", 0.1667, 0.6667, 0.3868], ["C", 0.3333, 0.0, 0.3868], ["C", 0.1667, 0.1667, 0.3868], ["C", 0.3333, 0.5, 0.3868], ["C", 0.5, 0.8333, 0.3868], ["C", 0.5, 0.3333, 0.3868], ["C", 0.6667, 0.6667, 0.3868], ["C", 0.8333, 0.0, 0.3868], ["C", 0.6667, 0.1667, 0.3868], ["C", 0.8333, 0.5, 0.3868], ["C", 0.0, 0.8333, 0.3868], ["C", 0.0, 0.3333, 0.3868], ["H", 0.1667, 0.6667, 0.362], ["H", 0.3333, 0.0, 0.362], ["H", 0.1667, 0.1667, 0.362], ["H", 0.3333, 0.5, 0.362], ["H", 0.5, 0.8333, 0.362], ["H", 0.5, 0.3333, 0.362], ["H", 0.6667, 0.6667, 0.362], ["H", 0.8333, 0.0, 0.362], ["H", 0.6667, 0.1667, 0.362], ["H", 0.8333, 0.5, 0.362], ["H", 0.0, 0.8333, 0.362], ["H", 0.0, 0.3333, 0.362], ["Si", 0.0009, 0.5022, 0.0005], ["Si", 0.1584, 0.8287, 0.9979], ["Si", 0.9996, 0.0018, 0.9997], ["Si", 0.1698, 0.337, 0.9999], ["Si", 0.3375, 0.6752, 0.9982], ["Si", 0.3379, 0.1692, 0.9969], ["Si", 0.502, 0.5051, 0.9976], ["Si", 0.6716, 0.8402, 0.0021], ["Si", 0.5015, 0.0007, 0.009], ["Si", 0.6689, 0.3354, 0.9987], ["Si", 0.8306, 0.6655, 0.9998], ["Si", 0.8404, 0.1694, 0.0002], ["C", 0.1682, 0.6699, 0.0136], ["C", 0.3308, 0.9983, 0.0126], ["C", 0.1708, 0.168, 0.0131], ["C", 0.3364, 0.5063, 0.0132], ["C", 0.5019, 0.8346, 0.0161], ["C", 0.501, 0.3353, 0.0128], ["C", 0.6669, 0.669, 0.0143], ["C", 0.8379, 0.0045, 0.016], ["C", 0.6697, 0.1684, 0.0143], ["C", 0.8335, 0.5003, 0.0146], ["C", 0.9985, 0.834, 0.0142], ["C", 0.0026, 0.3369, 0.015], ["Si", 0.1666, 0.667, 0.0578], ["Si", 0.3316, 0.9996, 0.0585], ["Si", 0.1678, 0.1672, 0.0575], ["Si", 0.3339, 0.5012, 0.0575], ["Si", 0.5, 0.8325, 0.0597], ["Si", 0.4997, 0.3342, 0.0573], ["Si", 0.6667, 0.6665, 0.0581], ["Si", 0.835, 0.0009, 0.0589], ["Si", 0.668, 0.1677, 0.059], ["Si", 0.8331, 0.5002, 0.0582], ["Si", 0.9994, 0.8331, 0.058], ["Si", 0.0007, 0.3341, 0.0584], ["C", 0.1667, 0.5, 0.0728], ["C", 0.3333, 0.8333, 0.0728], ["C", 0.1667, 1.0, 0.0728], ["C", 0.3333, 0.3333, 0.0728], ["C", 0.5, 0.6667, 0.0728], ["C", 0.5, 0.1667, 0.0728], ["C", 0.6667, 0.5, 0.0728], ["C", 0.8333, 0.8333, 0.0728], ["C", 0.6667, 1.0, 0.0728], ["C", 0.8333, 0.3333, 0.0728], ["C", 0.0, 0.6667, 0.0728], ["C", 0.0, 0.1667, 0.0728], ["Si", 0.1667, 0.5, 0.1166], ["Si", 0.3333, 0.8333, 0.1166], ["Si", 0.1667, 1.0, 0.1166], ["Si", 0.3333, 0.3333, 0.1166], ["Si", 0.5, 0.6667, 0.1166], ["Si", 0.5, 0.1667, 0.1166], ["Si", 0.6667, 0.5, 0.1166], ["Si", 0.8333, 0.8333, 0.1166], ["Si", 0.6667, 1.0, 0.1166], ["Si", 0.8333, 0.3333, 0.1166], ["Si", 0.0, 0.6667, 0.1166], ["Si", 0.0, 0.1667, 0.1166], ["C", 0.1667, 0.6667, 0.1312], ["C", 0.3333, 0.0, 0.1312], ["C", 0.1667, 0.1667, 0.1312], ["C", 0.3333, 0.5, 0.1312], ["C", 0.5, 0.8333, 0.1312], ["C", 0.5, 0.3333, 0.1312], ["C", 0.6667, 0.6667, 0.1312], ["C", 0.8333, 0.0, 0.1312], ["C", 0.6667, 0.1667, 0.1312], ["C", 0.8333, 0.5, 0.1312], ["C", 0.0, 0.8333, 0.1312], ["C", 0.0, 0.3333, 0.1312], ["Si", 0.1667, 0.6667, 0.1749], ["Si", 0.3333, 0.0, 0.1749], ["Si", 0.1667, 0.1667, 0.1749], ["Si", 0.3333, 0.5, 0.1749], ["Si", 0.5, 0.8333, 0.1749], ["Si", 0.5, 0.3333, 0.1749], ["Si", 0.6667, 0.6667, 0.1749], ["Si", 0.8333, 0.0, 0.1749], ["Si", 0.6667, 0.1667, 0.1749], ["Si", 0.8333, 0.5, 0.1749], ["Si", 0.0, 0.8333, 0.1749], ["Si", 0.0, 0.3333, 0.1749], ["C", 1.0, 0.5, 0.1894], ["C", 0.1667, 0.8333, 0.1894], ["C", 0.0, 0.0, 0.1894], ["C", 0.1667, 0.3333, 0.1894], ["C", 0.3333, 0.6667, 0.1894], ["C", 0.3333, 0.1667, 0.1894], ["C", 0.5, 0.5, 0.1894], ["C", 0.6667, 0.8333, 0.1894], ["C", 0.5, 1.0, 0.1894], ["C", 0.6667, 0.3333, 0.1894], ["C", 0.8333, 0.6667, 0.1894], ["C", 0.8333, 0.1667, 0.1894], ["Si", 1.0, 0.5, 0.2332], ["Si", 0.1667, 0.8333, 0.2332], ["Si", 0.0, 0.0, 0.2332], ["Si", 0.1667, 0.3333, 0.2332], ["Si", 0.3333, 0.6667, 0.2332], ["Si", 0.3333, 0.1667, 0.2332], ["Si", 0.5, 0.5, 0.2332], ["Si", 0.6667, 0.8333, 0.2332], ["Si", 0.5, 1.0, 0.2332], ["Si", 0.6667, 0.3333, 0.2332], ["Si", 0.8333, 0.6667, 0.2332], ["Si", 0.8333, 0.1667, 0.2332], ["C", 0.1667, 0.6667, 0.2478], ["C", 0.3333, 0.0, 0.2478], ["C", 0.1667, 0.1667, 0.2478], ["C", 0.3333, 0.5, 0.2478], ["C", 0.5, 0.8333, 0.2478], ["C", 0.5, 0.3333, 0.2478], ["C", 0.6667, 0.6667, 0.2478], ["C", 0.8333, 0.0, 0.2478], ["C", 0.6667, 0.1667, 0.2478], ["C", 0.8333, 0.5, 0.2478], ["C", 0.0, 0.8333, 0.2478], ["C", 0.0, 0.3333, 0.2478], ["H", 0.1667, 0.6667, 0.2726], ["H", 0.3333, 0.0, 0.2726], ["H", 0.1667, 0.1667, 0.2726], ["H", 0.3333, 0.5, 0.2726], ["H", 0.5, 0.8333, 0.2726], ["H", 0.5, 0.3333, 0.2726], ["H", 0.6667, 0.6667, 0.2726], ["H", 0.8333, 0.0, 0.2726], ["H", 0.6667, 0.1667, 0.2726], ["H", 0.8333, 0.5, 0.2726], ["H", 0.0, 0.8333, 0.2726], ["H", 0.0, 0.3333, 0.2726], ["Zr", 0.474, 0.8155, 0.9216], ["Zr", 0.3354, 0.9657, 0.7045], ["O", 0.0011, 0.1163, 0.726], ["O", 0.1969, 0.2729, 0.8618], ["O", 0.8074, 0.123, 0.7895], ["O", 0.8052, 0.6564, 0.903], ["O", 0.0409, 0.9929, 0.8427], ["Zr", 0.2702, 0.8491, 0.8702], ["O", 0.6737, 0.8653, 0.9655], ["O", 0.8855, 0.6973, 0.742], ["O", 0.9396, 0.9429, 0.7763], ["O", 0.9082, 0.4166, 0.8067], ["O", 0.8973, 0.2637, 0.8519], ["O", 0.7699, 0.4005, 0.7312], ["O", 0.8678, 0.6276, 0.8465], ["O", 0.3199, 0.149, 0.6724], ["O", 0.7728, 0.9383, 0.8573], ["O", 0.7168, 0.7221, 0.8213], ["Zr", 0.5734, 0.9899, 0.7682], ["Y", 0.302, 0.52, 0.8621], ["O", 0.446, 0.3526, 0.8114], ["Zr", 0.9409, 0.4898, 0.8545], ["Zr", 0.7328, 0.7263, 0.7706], ["O", 0.2431, 0.5308, 0.9095], ["O", 0.3912, 0.8974, 0.7423], ["Zr", 0.9917, 0.1729, 0.7709], ["O", 0.3598, 0.7164, 0.9616], ["Zr", 0.9781, 0.1371, 0.8658], ["O", 0.2583, 0.0688, 0.7874], ["O", 0.1518, 0.6275, 0.8532], ["O", 0.6712, 0.321, 0.9618], ["O", 0.4293, 0.785, 0.8723], ["O", 0.1657, 0.3374, 0.6759], ["Zr", 0.5972, 0.5548, 0.9169], ["Zr", 0.5772, 0.8072, 0.8315], ["O", 0.6036, 0.1916, 0.7822], ["O", 0.0824, 0.8036, 0.8953], ["O", 0.9438, 0.4779, 0.903], ["O", 0.3416, 0.1486, 0.9589], ["Zr", 0.0971, 0.9026, 0.7665], ["Y", 0.5201, 0.6537, 0.7055], ["O", 0.0679, 0.7286, 0.7896], ["O", 0.3092, 0.3017, 0.7391], ["Zr", 0.8129, 0.0011, 0.9326], ["O", 0.727, 0.5225, 0.7876], ["Zr", 0.9594, 0.6441, 0.9294], ["O", 0.1309, 0.8195, 0.9597], ["O", 0.7005, 0.3675, 0.6713], ["O", 0.4914, 0.1717, 0.7215], ["Zr", 0.6767, 0.215, 0.7029], ["Zr", 0.8194, 0.9907, 0.7008], ["Zr", 0.7204, 0.2043, 0.8211], ["O", 0.7252, 0.8194, 0.7278], ["Zr", 0.6345, 0.4968, 0.8344], ["O", 0.3594, 0.9435, 0.9115], ["Y", 0.541, 0.1826, 0.9257], ["O", 0.8163, 0.1623, 0.6731], ["O", 0.1756, 0.9904, 0.7237], ["O", 0.954, 0.9693, 0.9012], ["O", 0.3957, 0.6171, 0.8169], ["O", 0.9953, 0.0162, 0.6725], ["Zr", 0.1538, 0.5052, 0.7093], ["O", 0.3304, 0.6022, 0.7334], ["Zr", 0.1953, 0.1837, 0.7043], ["O", 0.5093, 0.5143, 0.9602], ["O", 0.9607, 0.2037, 0.9085], ["O", 0.3193, 0.0376, 0.8522], ["Y", 0.3173, 0.4763, 0.7747], ["O", 0.5107, 0.0275, 0.6729], ["O", 0.7097, 0.0722, 0.7292], ["O", 0.8563, 0.1739, 0.9629], ["O", 0.5372, 0.3565, 0.9041], ["O", 0.0007, 0.5072, 0.6732], ["O", 0.9901, 0.9985, 0.9615], ["O", 0.6076, 0.8275, 0.7822], ["O", 0.6348, 0.0257, 0.9215], ["O", 0.8257, 0.6525, 0.9621], ["O", 0.1841, 0.8332, 0.6726], ["Zr", 0.9249, 0.5435, 0.7718], ["Zr", 0.0655, 0.3946, 0.931], ["O", 0.5593, 0.9846, 0.8207], ["O", 0.167, 0.3413, 0.9626], ["O", 0.5365, 0.564, 0.8675], ["Zr", 0.8828, 0.578, 0.7024], ["Y", 0.5212, 0.3257, 0.761], ["Y", 0.1552, 0.998, 0.9287], ["O", 0.0057, 0.5111, 0.962], ["O", 0.1523, 0.2624, 0.8004], ["O", 0.5461, 0.5553, 0.7528], ["O", 0.502, 0.4972, 0.6729], ["Zr", 0.8777, 0.8145, 0.8643], ["O", 0.3265, 0.6519, 0.6745], ["O", 0.6894, 0.3459, 0.8472], ["O", 0.0583, 0.6087, 0.7285], ["Zr", 0.2566, 0.1597, 0.8277], ["O", 0.6623, 0.8392, 0.671], ["O", 0.8365, 0.6823, 0.6711], ["O", 0.0786, 0.3775, 0.7492], ["O", 0.6281, 0.7703, 0.9123]]}, "structure_after_r2scan": {"lattice_angstrom": [[9.228, 5.328, 0.0], [-9.228, 5.328, 0.0], [0.0, 0.0, 43.184]], "sites_fractional": [["Si", 0.9989, 0.5008, 0.6342], ["Si", 0.1677, 0.8314, 0.6346], ["Si", 0.9988, 0.0008, 0.6343], ["Si", 0.1664, 0.3335, 0.6365], ["Si", 0.3296, 0.6626, 0.6363], ["Si", 0.3316, 0.1625, 0.6346], ["Si", 0.4992, 0.4978, 0.6357], ["Si", 0.6627, 0.8314, 0.6331], ["Si", 0.5011, 0.0032, 0.6341], ["Si", 0.6712, 0.3403, 0.6336], ["Si", 0.833, 0.6712, 0.6334], ["Si", 0.8304, 0.1655, 0.6346], ["C", 0.166, 0.6646, 0.6201], ["C", 0.3333, 0.9989, 0.6197], ["C", 0.1667, 0.1681, 0.6208], ["C", 0.3321, 0.4983, 0.621], ["C", 0.4959, 0.8326, 0.6208], ["C", 0.4994, 0.3315, 0.6208], ["C", 0.6642, 0.6656, 0.6196], ["C", 0.8313, 0.9997, 0.6198], ["C", 0.6674, 0.1697, 0.6199], ["C", 0.8356, 0.5046, 0.6192], ["C", 0.0021, 0.836, 0.6202], ["C", 0.9993, 0.3326, 0.6214], ["Si", 0.1667, 0.6661, 0.5765], ["Si", 0.3333, 0.9997, 0.5762], ["Si", 0.1669, 0.1674, 0.5767], ["Si", 0.3328, 0.4995, 0.577], ["Si", 0.4984, 0.8327, 0.5766], ["Si", 0.4996, 0.3329, 0.5767], ["Si", 0.6659, 0.6661, 0.5762], ["Si", 0.833, 1.0, 0.5762], ["Si", 0.6667, 0.1671, 0.5762], ["Si", 0.834, 0.501, 0.5759], ["Si", 0.0006, 0.8339, 0.5764], ["Si", 0.0002, 0.3331, 0.5768], ["C", 0.1667, 0.5, 0.5618], ["C", 0.3333, 0.8333, 0.5618], ["C", 0.1667, 1.0, 0.5618], ["C", 0.3333, 0.3333, 0.5618], ["C", 0.5, 0.6667, 0.5618], ["C", 0.5, 0.1667, 0.5618], ["C", 0.6667, 0.5, 0.5618], ["C", 0.8333, 0.8333, 0.5618], ["C", 0.6667, 1.0, 0.5618], ["C", 0.8333, 0.3333, 0.5618], ["C", 0.0, 0.6667, 0.5618], ["C", 0.0, 0.1667, 0.5618], ["Si", 0.1667, 0.5, 0.518], ["Si", 0.3333, 0.8333, 0.518], ["Si", 0.1667, 1.0, 0.518], ["Si", 0.3333, 0.3333, 0.518], ["Si", 0.5, 0.6667, 0.518], ["Si", 0.5, 0.1667, 0.518], ["Si", 0.6667, 0.5, 0.518], ["Si", 0.8333, 0.8333, 0.518], ["Si", 0.6667, 1.0, 0.518], ["Si", 0.8333, 0.3333, 0.518], ["Si", 0.0, 0.6667, 0.518], ["Si", 0.0, 0.1667, 0.518], ["C", 0.1667, 0.6667, 0.5034], ["C", 0.3333, 0.0, 0.5034], ["C", 0.1667, 0.1667, 0.5034], ["C", 0.3333, 0.5, 0.5034], ["C", 0.5, 0.8333, 0.5034], ["C", 0.5, 0.3333, 0.5034], ["C", 0.6667, 0.6667, 0.5034], ["C", 0.8333, 0.0, 0.5034], ["C", 0.6667, 0.1667, 0.5034], ["C", 0.8333, 0.5, 0.5034], ["C", 0.0, 0.8333, 0.5034], ["C", 0.0, 0.3333, 0.5034], ["Si", 0.1667, 0.6667, 0.4597], ["Si", 0.3333, 0.0, 0.4597], ["Si", 0.1667, 0.1667, 0.4597], ["Si", 0.3333, 0.5, 0.4597], ["Si", 0.5, 0.8333, 0.4597], ["Si", 0.5, 0.3333, 0.4597], ["Si", 0.6667, 0.6667, 0.4597], ["Si", 0.8333, 0.0, 0.4597], ["Si", 0.6667, 0.1667, 0.4597], ["Si", 0.8333, 0.5, 0.4597], ["Si", 0.0, 0.8333, 0.4597], ["Si", 0.0, 0.3333, 0.4597], ["C", 1.0, 0.5, 0.4452], ["C", 0.1667, 0.8333, 0.4452], ["C", 0.0, 0.0, 0.4452], ["C", 0.1667, 0.3333, 0.4452], ["C", 0.3333, 0.6667, 0.4452], ["C", 0.3333, 0.1667, 0.4452], ["C", 0.5, 0.5, 0.4452], ["C", 0.6667, 0.8333, 0.4452], ["C", 0.5, 1.0, 0.4452], ["C", 0.6667, 0.3333, 0.4452], ["C", 0.8333, 0.6667, 0.4452], ["C", 0.8333, 0.1667, 0.4452], ["Si", 1.0, 0.5, 0.4014], ["Si", 0.1667, 0.8333, 0.4014], ["Si", 0.0, 0.0, 0.4014], ["Si", 0.1667, 0.3333, 0.4014], ["Si", 0.3333, 0.6667, 0.4014], ["Si", 0.3333, 0.1667, 0.4014], ["Si", 0.5, 0.5, 0.4014], ["Si", 0.6667, 0.8333, 0.4014], ["Si", 0.5, 1.0, 0.4014], ["Si", 0.6667, 0.3333, 0.4014], ["Si", 0.8333, 0.6667, 0.4014], ["Si", 0.8333, 0.1667, 0.4014], ["C", 0.1667, 0.6667, 0.3868], ["C", 0.3333, 0.0, 0.3868], ["C", 0.1667, 0.1667, 0.3868], ["C", 0.3333, 0.5, 0.3868], ["C", 0.5, 0.8333, 0.3868], ["C", 0.5, 0.3333, 0.3868], ["C", 0.6667, 0.6667, 0.3868], ["C", 0.8333, 0.0, 0.3868], ["C", 0.6667, 0.1667, 0.3868], ["C", 0.8333, 0.5, 0.3868], ["C", 0.0, 0.8333, 0.3868], ["C", 0.0, 0.3333, 0.3868], ["H", 0.1667, 0.6667, 0.362], ["H", 0.3333, 0.0, 0.362], ["H", 0.1667, 0.1667, 0.362], ["H", 0.3333, 0.5, 0.362], ["H", 0.5, 0.8333, 0.362], ["H", 0.5, 0.3333, 0.362], ["H", 0.6667, 0.6667, 0.362], ["H", 0.8333, 0.0, 0.362], ["H", 0.6667, 0.1667, 0.362], ["H", 0.8333, 0.5, 0.362], ["H", 0.0, 0.8333, 0.362], ["H", 0.0, 0.3333, 0.362], ["Si", 0.9992, 0.4997, 0.0005], ["Si", 0.1563, 0.8257, 0.9979], ["Si", 0.9982, 0.9998, 0.9998], ["Si", 0.1682, 0.3352, 0.9997], ["Si", 0.3353, 0.6718, 0.9986], ["Si", 0.335, 0.1652, 0.9972], ["Si", 0.4998, 0.5011, 0.9977], ["Si", 0.6708, 0.8356, 0.0017], ["Si", 0.5002, 0.9978, 0.0084], ["Si", 0.6664, 0.3326, 0.9985], ["Si", 0.8296, 0.6634, 0.0002], ["Si", 0.8377, 0.1669, 0.0005], ["C", 0.1664, 0.6671, 0.0138], ["C", 0.3294, 0.9952, 0.0128], ["C", 0.1691, 0.1665, 0.0131], ["C", 0.3347, 0.5034, 0.0133], ["C", 0.5014, 0.8325, 0.0158], ["C", 0.4989, 0.3322, 0.0129], ["C", 0.6651, 0.6654, 0.0145], ["C", 0.8358, 0.0018, 0.0159], ["C", 0.6679, 0.1663, 0.0145], ["C", 0.8321, 0.4977, 0.0146], ["C", 0.9974, 0.8325, 0.0143], ["C", 0.001, 0.3346, 0.0149], ["Si", 0.1661, 0.6664, 0.0577], ["Si", 0.3315, 0.9988, 0.0585], ["Si", 0.1676, 0.1671, 0.0574], ["Si", 0.3335, 0.5007, 0.0574], ["Si", 0.5001, 0.8324, 0.0595], ["Si", 0.4994, 0.3336, 0.0572], ["Si", 0.6664, 0.666, 0.058], ["Si", 0.8346, 0.0004, 0.0587], ["Si", 0.6675, 0.1671, 0.059], ["Si", 0.8327, 0.4995, 0.058], ["Si", 0.9992, 0.8328, 0.0579], ["Si", 0.0005, 0.3337, 0.0582], ["C", 0.1667, 0.5, 0.0728], ["C", 0.3333, 0.8333, 0.0728], ["C", 0.1667, 1.0, 0.0728], ["C", 0.3333, 0.3333, 0.0728], ["C", 0.5, 0.6667, 0.0728], ["C", 0.5, 0.1667, 0.0728], ["C", 0.6667, 0.5, 0.0728], ["C", 0.8333, 0.8333, 0.0728], ["C", 0.6667, 1.0, 0.0728], ["C", 0.8333, 0.3333, 0.0728], ["C", 0.0, 0.6667, 0.0728], ["C", 0.0, 0.1667, 0.0728], ["Si", 0.1667, 0.5, 0.1166], ["Si", 0.3333, 0.8333, 0.1166], ["Si", 0.1667, 1.0, 0.1166], ["Si", 0.3333, 0.3333, 0.1166], ["Si", 0.5, 0.6667, 0.1166], ["Si", 0.5, 0.1667, 0.1166], ["Si", 0.6667, 0.5, 0.1166], ["Si", 0.8333, 0.8333, 0.1166], ["Si", 0.6667, 1.0, 0.1166], ["Si", 0.8333, 0.3333, 0.1166], ["Si", 0.0, 0.6667, 0.1166], ["Si", 0.0, 0.1667, 0.1166], ["C", 0.1667, 0.6667, 0.1312], ["C", 0.3333, 0.0, 0.1312], ["C", 0.1667, 0.1667, 0.1312], ["C", 0.3333, 0.5, 0.1312], ["C", 0.5, 0.8333, 0.1312], ["C", 0.5, 0.3333, 0.1312], ["C", 0.6667, 0.6667, 0.1312], ["C", 0.8333, 0.0, 0.1312], ["C", 0.6667, 0.1667, 0.1312], ["C", 0.8333, 0.5, 0.1312], ["C", 0.0, 0.8333, 0.1312], ["C", 0.0, 0.3333, 0.1312], ["Si", 0.1667, 0.6667, 0.1749], ["Si", 0.3333, 0.0, 0.1749], ["Si", 0.1667, 0.1667, 0.1749], ["Si", 0.3333, 0.5, 0.1749], ["Si", 0.5, 0.8333, 0.1749], ["Si", 0.5, 0.3333, 0.1749], ["Si", 0.6667, 0.6667, 0.1749], ["Si", 0.8333, 0.0, 0.1749], ["Si", 0.6667, 0.1667, 0.1749], ["Si", 0.8333, 0.5, 0.1749], ["Si", 0.0, 0.8333, 0.1749], ["Si", 0.0, 0.3333, 0.1749], ["C", 1.0, 0.5, 0.1894], ["C", 0.1667, 0.8333, 0.1894], ["C", 0.0, 0.0, 0.1894], ["C", 0.1667, 0.3333, 0.1894], ["C", 0.3333, 0.6667, 0.1894], ["C", 0.3333, 0.1667, 0.1894], ["C", 0.5, 0.5, 0.1894], ["C", 0.6667, 0.8333, 0.1894], ["C", 0.5, 1.0, 0.1894], ["C", 0.6667, 0.3333, 0.1894], ["C", 0.8333, 0.6667, 0.1894], ["C", 0.8333, 0.1667, 0.1894], ["Si", 1.0, 0.5, 0.2332], ["Si", 0.1667, 0.8333, 0.2332], ["Si", 0.0, 0.0, 0.2332], ["Si", 0.1667, 0.3333, 0.2332], ["Si", 0.3333, 0.6667, 0.2332], ["Si", 0.3333, 0.1667, 0.2332], ["Si", 0.5, 0.5, 0.2332], ["Si", 0.6667, 0.8333, 0.2332], ["Si", 0.5, 1.0, 0.2332], ["Si", 0.6667, 0.3333, 0.2332], ["Si", 0.8333, 0.6667, 0.2332], ["Si", 0.8333, 0.1667, 0.2332], ["C", 0.1667, 0.6667, 0.2478], ["C", 0.3333, 0.0, 0.2478], ["C", 0.1667, 0.1667, 0.2478], ["C", 0.3333, 0.5, 0.2478], ["C", 0.5, 0.8333, 0.2478], ["C", 0.5, 0.3333, 0.2478], ["C", 0.6667, 0.6667, 0.2478], ["C", 0.8333, 0.0, 0.2478], ["C", 0.6667, 0.1667, 0.2478], ["C", 0.8333, 0.5, 0.2478], ["C", 0.0, 0.8333, 0.2478], ["C", 0.0, 0.3333, 0.2478], ["H", 0.1667, 0.6667, 0.2726], ["H", 0.3333, 0.0, 0.2726], ["H", 0.1667, 0.1667, 0.2726], ["H", 0.3333, 0.5, 0.2726], ["H", 0.5, 0.8333, 0.2726], ["H", 0.5, 0.3333, 0.2726], ["H", 0.6667, 0.6667, 0.2726], ["H", 0.8333, 0.0, 0.2726], ["H", 0.6667, 0.1667, 0.2726], ["H", 0.8333, 0.5, 0.2726], ["H", 0.0, 0.8333, 0.2726], ["H", 0.0, 0.3333, 0.2726], ["Zr", 0.4533, 0.7927, 0.9202], ["Zr", 0.3315, 0.9536, 0.7038], ["O", 0.9957, 0.0929, 0.7267], ["O", 0.1799, 0.2602, 0.8608], ["O", 0.7951, 0.109, 0.7906], ["O", 0.787, 0.6357, 0.9034], ["O", 0.0252, 0.9785, 0.8434], ["Zr", 0.2543, 0.8357, 0.8694], ["O", 0.6771, 0.8529, 0.9649], ["O", 0.874, 0.6844, 0.7416], ["O", 0.9224, 0.9247, 0.7769], ["O", 0.8958, 0.4041, 0.8069], ["O", 0.8781, 0.2479, 0.853], ["O", 0.7593, 0.3895, 0.7312], ["O", 0.8533, 0.6143, 0.8467], ["O", 0.3173, 0.1425, 0.6725], ["O", 0.7571, 0.9243, 0.8573], ["O", 0.7004, 0.7065, 0.822], ["Zr", 0.5693, 0.9807, 0.7675], ["Y", 0.287, 0.5065, 0.861], ["O", 0.4318, 0.3373, 0.8093], ["Zr", 0.9243, 0.4749, 0.8544], ["Zr", 0.7212, 0.7157, 0.7704], ["O", 0.2418, 0.535, 0.9095], ["O", 0.3948, 0.882, 0.7397], ["Zr", 0.9764, 0.1582, 0.7702], ["O", 0.3545, 0.7103, 0.962], ["Zr", 0.9626, 0.1226, 0.8658], ["O", 0.2351, 0.0475, 0.7876], ["O", 0.1354, 0.6124, 0.8532], ["O", 0.6659, 0.3153, 0.9616], ["O", 0.4147, 0.7735, 0.8703], ["O", 0.1621, 0.33, 0.6759], ["Zr", 0.577, 0.532, 0.916], ["Zr", 0.5627, 0.7955, 0.831], ["O", 0.5931, 0.1796, 0.7818], ["O", 0.0673, 0.7935, 0.8954], ["O", 0.936, 0.4687, 0.9034], ["O", 0.3343, 0.1378, 0.9594], ["Zr", 0.079, 0.8852, 0.7649], ["Y", 0.5106, 0.6478, 0.7055], ["O", 0.0575, 0.7148, 0.7883], ["O", 0.3039, 0.2881, 0.7388], ["Zr", 0.8076, 0.9995, 0.9335], ["O", 0.7168, 0.5118, 0.7874], ["Zr", 0.9485, 0.6353, 0.9296], ["O", 0.1262, 0.8147, 0.9598], ["O", 0.6988, 0.3617, 0.6715], ["O", 0.4872, 0.158, 0.7214], ["Zr", 0.6721, 0.2043, 0.7023], ["Zr", 0.8155, 0.9811, 0.7004], ["Zr", 0.7043, 0.1895, 0.8213], ["O", 0.7159, 0.8122, 0.7281], ["Zr", 0.6177, 0.4809, 0.8335], ["O", 0.345, 0.9288, 0.9108], ["Y", 0.5305, 0.1662, 0.9268], ["O", 0.8145, 0.1556, 0.6731], ["O", 0.1744, 0.9793, 0.7235], ["O", 0.9366, 0.9568, 0.9016], ["O", 0.3846, 0.6006, 0.8166], ["O", 0.9929, 0.0108, 0.6722], ["Zr", 0.1454, 0.4943, 0.7085], ["O", 0.3182, 0.5851, 0.7335], ["Zr", 0.1893, 0.1718, 0.704], ["O", 0.5028, 0.5042, 0.9604], ["O", 0.9589, 0.2004, 0.9087], ["O", 0.303, 0.023, 0.8515], ["Y", 0.308, 0.4586, 0.7742], ["O", 0.5092, 0.0221, 0.6725], ["O", 0.7134, 0.0689, 0.7295], ["O", 0.8495, 0.1694, 0.9631], ["O", 0.5112, 0.3288, 0.905], ["O", 0.9965, 0.5016, 0.6728], ["O", 0.9903, 0.9991, 0.9617], ["O", 0.5966, 0.8152, 0.7823], ["O", 0.6214, 0.0055, 0.9221], ["O", 0.8252, 0.6503, 0.9628], ["O", 0.1803, 0.8265, 0.672], ["Zr", 0.9119, 0.5288, 0.7714], ["Zr", 0.0624, 0.3926, 0.9307], ["O", 0.5445, 0.9718, 0.8198], ["O", 0.1635, 0.3403, 0.9624], ["O", 0.5128, 0.5319, 0.8672], ["Zr", 0.8736, 0.5665, 0.7018], ["Y", 0.5192, 0.3186, 0.7594], ["Y", 0.147, 0.9902, 0.9286], ["O", 0.0022, 0.5064, 0.962], ["O", 0.1371, 0.2478, 0.7995], ["O", 0.5365, 0.545, 0.7521], ["O", 0.5009, 0.4954, 0.673], ["Zr", 0.8619, 0.7996, 0.8642], ["O", 0.3219, 0.6477, 0.6745], ["O", 0.6747, 0.3334, 0.8472], ["O", 0.0466, 0.594, 0.7285], ["Zr", 0.2413, 0.1454, 0.8268], ["O", 0.6579, 0.8319, 0.6709], ["O", 0.8352, 0.6783, 0.6711], ["O", 0.0613, 0.3559, 0.7468], ["O", 0.5949, 0.7358, 0.9107]]}, "definitions": "The barrier for holes is the channel's valence edge less the insulator's, and that for electrons is the insulator's conduction edge less the channel's. By our own rule, the glass's valence edge passes over one filled level for every 20 anions, which in oxides usually puts it 0.2 to 0.7 eV under the highest, and with nitrogen can put it further. Its conduction edge passes over up to as many empty levels that are spread over fewer than ten atoms.", "run_times": ["r²SCAN and HSE06 on the channel's crystal (8 atoms): 8 s on 16 vCPUs (Intel Xeon).", "melt, quench and vibrations of the glass with PET-MAD, 6 runs (87 atoms): 726 to 2,023 s each on 4 vCPUs (AMD EPYC, Intel Xeon).", "r²SCAN relaxation of the glass in the DFT code, 6 runs (87 atoms): 100 to 357 s each on 16 vCPUs (AMD EPYC, Intel Xeon).", "levels of the glass in the DFT code, once with HSE06 and twice with dielectric-dependent PBE0, 6 runs (87 atoms): 132 to 382 s each on 16 vCPUs (AMD EPYC).", "melt and quench of the insulator on the channel with PET-MAD, 10 runs (267 atoms): 751 to 1,616 s each on 16 vCPUs (AMD EPYC, Intel Xeon).", "r²SCAN relaxation of the stack in the DFT code, 10 runs (363 atoms): 174 to 287 s each on 16 vCPUs (AMD EPYC, Intel Xeon)."]}